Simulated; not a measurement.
{"material": "amorphous SiO₂/largely crystalline HfO₂ with an oxide layer of 75% Dy and 25% Tl", "family": "dipole layers between amorphous silica and largely crystalline hafnia", "design": {"dopant": "Tl", "codopant": "Dy", "share": 75}, "added_cations_1e14_per_cm2": {"Dy": 5.44, "Tl": 1.81}, "method": "Learned potentials made this structure. NEP89 quenched the two films, and PET-MAD relaxed them, and then, with every mass set to 25 u, melted the middle of the stack at 5000 K, held it at 3200 K for 4.5 ps, cooled it to 1400 K in 9 ps and then to 100 K, and relaxed it. r²SCAN in our DFT code at 500 eV (PAW, Γ point, dipole correction) then relaxed it for up to 12 steps, towards 0.12 eV/Å. Atoms tagged 0 stayed where the potentials put them, and those tagged 2 moved as one body. The undoped stacks' and crystalline oxides' values were calculated beforehand in our DFT code, with the same PAW files. A threshold shift is the vacuum step of a blank, which is the same stack with a layer of HfO₂, less this stack's. The learned potential is poor for open 4f shells, so it melted Y in place of Dy, and only the DFT relaxation tells the two apart. There Dy is trivalent, with its 4f electrons held in the core, so their levels are left out of the gap.", "check_against_measurements": "This method missed its check: for six elements, differences between mean shifts were 0.32 V off, where 0.25 was allowed and predicting no change gives 0.44. That supports a large change's direction, and not its size. The other quantities are unchecked. Measured with Dy alone, in other stacks: about −0.25 V from a 1 nm cap, of which an unknown share reached the interface (Van Elshocht et al., Journal of Vacuum Science and Technology B 27, 209, 2009). No measured shift was compared for Tl.", "limits": "There is no silicon channel, gate metal or fixed charge, and the layer was put at the interface by hand. The potentials have no explicit long-range electrostatics. PET-MAD's energies favour large dipoles more than r²SCAN's do, so it probably exaggerates differences between layers. The slab's free faces can set its gap. The melt's height is fixed by an assumed volume for each oxide, which the added thickness mostly repeats.", "note": "This is one small glass. Its step scatters from glass to glass by 0.6 to 1.2 V, depending on the layer, so only the mean of many is a prediction. A state's shares are as our DFT code divides it among the atoms, and another division would give other shares.", "caution": "Some of these results are doubtful; see the notes after them.", "zero_of_the_shifts": "The blank only adds HfO₂ to HfO₂, which should shift nothing, yet its vacuum step lies 0.26 ± 0.05 V from that of the stack with no layer, for an unknown cause. So the zero of these shifts is unsure by about that much, and those from the blank were mostly more negative than the measured ones.", "threshold_shift_of_all_cells_V": {"mean": -0.504, "standard_error": 0.078, "cells": 124, "mean_from_the_stack_with_no_layer": -0.222}, "r2SCAN": {"vacuum_step_hafnia_less_silica_eV": -1.486, "slab_gap_eV": 4.256, "highest_filled_state_shares": {"O": 0.95, "Si": 0.0, "Hf": 0.05, "Tl": 0.0, "Dy": 0.0}, "lowest_empty_state_shares": {"O": 0.4, "Si": 0.0, "Hf": 0.6, "Tl": 0.0, "Dy": 0.0}, "threshold_shift_V": 0.21, "largest_force_left_eV_per_angstrom": 0.083, "dopants": {"Dy": {"effective_coordination_number": 5.02, "oxygen_bond_angstrom": 2.229, "share_of_its_oxygens_on_Si": 0.39, "share_of_its_oxygens_on_Hf": 0.65}, "Tl": {"effective_coordination_number": 5.43, "oxygen_bond_angstrom": 2.796, "share_of_its_oxygens_on_Si": 0.69, "share_of_its_oxygens_on_Hf": 0.46}}, "Si_O_Si_bridges": 42, "oxygens_on_one_Si": 12, "O_O_bonds": 0}, "structure_from_the_learned_potentials": {"cell_angstrom": [10.5, 10.5, 29.0], "elements": "O O O O O O Si O Si Si Si O O O O O Si Si Si O O O O O O Si Si Si O O O Si O O O O Si O O O O Si O O O O Si Si O O Si Si O O Si O O O O O Si Si Si Si O O O Si O O O Si O O Hf O O Hf Hf Hf O O O Hf O O O O Hf O O O Hf O O Hf O O O O Hf O Hf O O Hf O O O O O O Hf Hf Hf O Hf Hf O O O Hf Hf O Hf O O O Hf O Hf O O O O O O O O Hf Hf O O Hf O O Tl Dy O Tl O Dy O O O O Dy O O Dy Dy Dy", "tags": "010001100100101110101101100111011110100001101111011100001100000110101010222211121121122122122121222111221222211122111111122211121211212121222211111111111111111111", "positions_angstrom": [[2.609, 7.785, 8.207], [8.058, 4.875, 11.502], [5.663, 5.964, 8.424], [4.306, 8.141, 6.258], [8.296, 1.01, 6.095], [7.93, 0.395, 13.56], [0.422, 2.599, 13.577], [8.242, 5.737, 7.419], [5.286, 4.387, 8.358], [9.584, 4.352, 11.532], [10.488, 8.053, 6.373], [6.395, 3.799, 7.348], [3.629, 4.92, 12.265], [2.153, 3.563, 5.639], [5.736, 5.846, 11.17], [1.299, 9.762, 9.326], [2.592, 3.797, 11.707], [8.825, 5.439, 5.932], [1.285, 8.149, 9.075], [3.838, 4.085, 7.696], [5.273, 3.574, 9.726], [7.449, 7.251, 12.477], [0.274, 1.742, 5.928], [8.501, 5.668, 14.405], [5.676, 3.275, 12.175], [6.728, 1.001, 6.425], [0.624, 3.317, 6.173], [4.969, 2.503, 10.887], [7.739, 6.884, 9.748], [9.934, 0.374, 10.809], [6.477, 1.127, 8.053], [5.982, 0.079, 9.227], [1.717, 3.478, 13.041], [7.078, 9.776, 10.055], [3.121, 5.8, 16.165], [6.797, 8.0, 7.443], [0.789, 3.42, 9.322], [1.538, 8.068, 5.855], [9.853, 0.628, 8.123], [2.889, 5.972, 6.183], [6.051, 10.086, 6.002], [0.574, 7.147, 12.058], [1.17, 1.859, 9.501], [4.785, 4.361, 5.279], [5.285, 1.02, 10.401], [1.877, 4.206, 10.298], [5.246, 4.857, 12.357], [0.247, 0.512, 9.458], [9.567, 6.902, 5.635], [9.884, 3.82, 10.028], [8.031, 0.855, 15.092], [7.296, 6.259, 11.161], [9.976, 4.324, 5.603], [4.895, 9.647, 8.323], [7.15, 6.618, 8.236], [6.222, 2.207, 5.442], [9.994, 8.302, 12.249], [1.275, 7.424, 10.542], [7.487, 4.775, 5.17], [0.604, 3.731, 7.727], [3.409, 4.463, 6.162], [5.507, 8.925, 7.005], [6.265, 3.812, 5.728], [7.197, 6.501, 13.972], [1.556, 7.107, 13.392], [0.049, 7.833, 8.024], [9.736, 3.091, 12.567], [2.859, 7.511, 6.623], [0.001, 5.612, 11.938], [9.984, 9.557, 6.024], [6.885, 10.438, 15.961], [9.77, 0.587, 6.516], [8.755, 3.651, 21.816], [1.762, 8.902, 21.823], [7.006, 10.316, 22.302], [3.506, 1.256, 23.831], [5.245, 7.257, 17.821], [1.792, 7.23, 15.397], [3.47, 0.808, 18.38], [5.257, 2.403, 23.404], [0.332, 8.511, 15.815], [0.29, 5.599, 16.185], [3.511, 8.947, 23.782], [1.699, 3.386, 19.831], [7.156, 4.967, 16.602], [1.759, 6.18, 22.014], [7.008, 6.507, 23.826], [0.025, 4.85, 20.145], [7.007, 5.066, 22.3], [1.758, 3.652, 21.819], [9.308, 4.212, 17.916], [5.26, 3.649, 21.818], [3.507, 10.315, 22.305], [5.022, 9.876, 18.008], [8.757, 8.9, 21.82], [6.86, 5.977, 18.328], [0.009, 6.506, 23.828], [5.256, 0.929, 22.016], [7.008, 1.257, 23.826], [3.09, 8.795, 15.476], [0.062, 5.979, 18.291], [3.504, 7.546, 19.78], [8.756, 2.404, 23.401], [3.509, 3.698, 23.776], [7.068, 4.81, 20.013], [1.76, 7.651, 23.406], [1.758, 0.93, 22.015], [0.007, 1.258, 23.829], [3.509, 6.505, 23.827], [8.722, 6.939, 17.857], [5.106, 4.732, 18.237], [3.47, 4.828, 20.165], [0.008, 10.317, 22.304], [3.508, 5.066, 22.3], [8.802, 8.611, 19.739], [7.244, 2.345, 19.55], [5.3, 3.336, 19.635], [3.454, 6.046, 18.397], [6.964, 7.529, 19.759], [10.48, 7.46, 19.719], [9.423, 0.288, 15.774], [5.258, 7.652, 23.402], [1.758, 2.403, 23.404], [0.007, 8.948, 23.779], [5.234, 8.66, 19.713], [3.507, 10.084, 20.147], [5.175, 1.986, 18.081], [8.758, 0.927, 22.014], [1.65, 8.769, 19.616], [5.256, 8.9, 21.817], [8.95, 3.362, 19.738], [6.886, 10.048, 20.154], [5.258, 6.178, 22.011], [0.083, 2.262, 19.623], [7.005, 8.949, 23.776], [1.889, 10.015, 18.042], [7.008, 3.7, 23.778], [3.367, 2.267, 19.779], [0.005, 3.699, 23.775], [0.007, 5.067, 22.301], [8.758, 7.652, 23.405], [8.758, 6.179, 22.014], [10.49, 9.891, 20.231], [8.916, 4.315, 15.857], [1.74, 7.195, 17.972], [5.895, 5.488, 13.725], [2.073, 10.204, 12.058], [1.12, 0.094, 15.932], [8.574, 9.627, 18.082], [5.403, 3.487, 15.792], [7.909, 2.456, 15.518], [8.423, 9.732, 11.777], [6.867, 7.684, 15.042], [0.096, 3.208, 15.065], [1.816, 4.548, 18.182], [0.898, 1.086, 13.818], [6.969, 0.64, 18.212], [2.448, 1.814, 16.839], [3.411, 2.435, 11.353], [1.96, 3.907, 16.103], [5.151, 8.726, 16.103], [8.74, 8.63, 16.189]]}, "structure_after_r2SCAN": {"cell_angstrom": [10.5, 10.5, 29.0], "elements": "O O O O O O Si O Si Si Si O O O O O Si Si Si O O O O O O Si Si Si O O O Si O O O O Si O O O O Si O O O O Si Si O O Si Si O O Si O O O O O Si Si Si Si O O O Si O O O Si O O Hf O O Hf Hf Hf O O O Hf O O O O Hf O O O Hf O O Hf O O O O Hf O Hf O O Hf O O O O O O Hf Hf Hf O Hf Hf O O O Hf Hf O Hf O O O Hf O Hf O O O O O O O O Hf Hf O O Hf O O Tl Dy O Tl O Dy O O O O Dy O O Dy Dy Dy", "tags": "010001100100101110101101100111011110100001101111011100001100000110101010222211121121122122122121222111221222211122111111122211121211212121222211111111111111111111", "positions_angstrom": [[2.609, 7.785, 8.207], [7.885, 4.892, 11.395], [5.663, 5.964, 8.424], [4.306, 8.141, 6.258], [8.296, 1.01, 6.095], [7.649, 0.488, 13.251], [0.203, 2.563, 13.386], [8.242, 5.737, 7.419], [5.286, 4.387, 8.358], [9.405, 4.364, 11.38], [10.488, 8.053, 6.373], [6.395, 3.799, 7.348], [3.473, 4.916, 12.214], [2.153, 3.563, 5.639], [5.579, 5.86, 11.064], [1.314, 9.77, 9.312], [2.466, 3.773, 11.664], [8.825, 5.439, 5.932], [1.28, 8.16, 9.051], [3.838, 4.085, 7.696], [5.246, 3.55, 9.708], [7.222, 7.326, 12.354], [0.274, 1.742, 5.928], [8.302, 5.796, 14.188], [5.552, 3.307, 12.152], [6.728, 1.001, 6.425], [0.624, 3.317, 6.173], [4.89, 2.496, 10.865], [7.708, 6.92, 9.73], [9.925, 0.351, 10.792], [6.477, 1.127, 8.053], [5.946, 0.094, 9.208], [1.552, 3.462, 12.986], [7.047, 9.749, 9.961], [2.873, 5.912, 15.861], [6.797, 8.0, 7.443], [0.703, 3.411, 9.303], [1.538, 8.068, 5.855], [9.853, 0.628, 8.123], [2.889, 5.972, 6.183], [6.051, 10.086, 6.002], [0.43, 7.11, 11.927], [1.125, 1.869, 9.519], [4.785, 4.361, 5.279], [5.239, 1.012, 10.394], [1.756, 4.217, 10.277], [5.086, 4.884, 12.257], [0.243, 0.503, 9.454], [9.567, 6.902, 5.635], [9.749, 3.813, 9.898], [7.702, 0.948, 14.775], [7.138, 6.29, 11.086], [9.976, 4.324, 5.603], [4.895, 9.647, 8.323], [7.15, 6.618, 8.236], [6.222, 2.207, 5.442], [9.831, 8.235, 12.125], [1.215, 7.404, 10.482], [7.487, 4.775, 5.17], [0.604, 3.731, 7.727], [3.409, 4.463, 6.162], [5.507, 8.925, 7.005], [6.265, 3.812, 5.728], [6.959, 6.583, 13.83], [1.429, 7.087, 13.22], [0.049, 7.833, 8.024], [9.543, 3.089, 12.387], [2.859, 7.511, 6.623], [-0.148, 5.586, 11.808], [9.984, 9.557, 6.024], [6.535, 10.547, 15.603], [9.77, 0.587, 6.516], [8.406, 3.756, 21.411], [1.413, 9.008, 21.418], [6.656, 10.421, 21.896], [3.156, 1.362, 23.425], [4.923, 7.376, 17.454], [1.524, 7.355, 15.199], [3.157, 0.915, 18.011], [4.908, 2.508, 22.999], [0.021, 8.621, 15.498], [0.02, 5.643, 15.831], [3.162, 9.053, 23.376], [1.366, 3.47, 19.429], [6.869, 5.005, 16.264], [1.409, 6.286, 21.608], [6.659, 6.612, 23.42], [-0.306, 4.938, 19.758], [6.658, 5.171, 21.895], [1.409, 3.758, 21.414], [9.006, 4.302, 17.558], [4.911, 3.754, 21.412], [3.157, 10.42, 21.9], [4.709, 9.993, 17.629], [8.408, 9.005, 21.414], [6.523, 6.082, 17.934], [-0.34, 6.612, 23.423], [4.907, 1.034, 21.611], [6.658, 1.363, 23.421], [2.773, 8.96, 15.171], [-0.25, 6.052, 17.912], [3.166, 7.653, 19.389], [8.407, 2.509, 22.996], [3.159, 3.803, 23.37], [6.726, 4.913, 19.62], [1.41, 7.757, 23.0], [1.408, 1.035, 21.61], [-0.342, 1.363, 23.423], [3.16, 6.61, 23.421], [8.414, 7.025, 17.504], [4.78, 4.835, 17.853], [3.128, 4.925, 19.773], [-0.342, 10.422, 21.899], [3.158, 5.171, 21.895], [8.484, 8.664, 19.356], [6.918, 2.453, 19.157], [4.973, 3.444, 19.25], [3.139, 6.14, 18.022], [6.631, 7.622, 19.388], [10.179, 7.539, 19.336], [9.079, 0.396, 15.48], [4.909, 7.758, 22.996], [1.408, 2.508, 22.998], [-0.343, 9.054, 23.374], [4.905, 8.761, 19.322], [3.18, 10.187, 19.76], [4.854, 2.095, 17.71], [8.408, 1.032, 21.608], [1.32, 8.868, 19.233], [4.906, 9.006, 21.412], [8.624, 3.446, 19.36], [6.518, 10.159, 19.76], [4.909, 6.283, 21.606], [-0.254, 2.351, 19.229], [6.656, 9.054, 23.371], [1.573, 10.118, 17.688], [6.658, 3.805, 23.373], [3.035, 2.366, 19.404], [-0.345, 3.805, 23.37], [-0.342, 5.173, 21.896], [8.409, 7.758, 23.0], [8.409, 6.284, 21.609], [10.148, 9.978, 19.826], [8.646, 4.356, 15.543], [1.415, 7.302, 17.56], [5.679, 5.564, 13.614], [2.089, 10.079, 12.044], [0.777, 0.211, 15.65], [8.226, 9.704, 17.728], [5.107, 3.516, 15.451], [7.57, 2.545, 15.184], [8.35, 9.727, 11.647], [6.593, 7.763, 14.87], [-0.18, 3.131, 14.874], [1.504, 4.642, 17.796], [0.672, 1.048, 13.541], [6.647, 0.74, 17.844], [2.14, 1.934, 16.508], [3.32, 2.431, 11.309], [1.718, 4.004, 15.701], [4.838, 8.867, 15.752], [8.442, 8.723, 15.861]]}, "notes_on_the_results": {"known_limit": "Where our DFT code holds a lanthanide's 4f shell in the core, it uses pslibrary's PAW files with an added f projector. That projector was set by agreement with VASP, so a repeat in VASP isn't wholly independent. "}, "run_times": ["melt and quench of 2 cells with the learned potential PET-MAD, 64 runs (162 atoms): 2,609 to 7,715 s each on 4 vCPUs (AMD EPYC, Intel Xeon).", "r²SCAN relaxation in our DFT code, 124 runs (162 atoms): 99 to 851 s each on 16 vCPUs (AMD EPYC, Intel Xeon).", "HSE06 single point in our DFT code, 4 runs (162 atoms): 441 to 795 s each on 16 vCPUs (AMD EPYC, Intel Xeon)."]}